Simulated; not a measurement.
{"property": "hyperfine couplings of a paramagnetic defect, as ESR and ENDOR would see them", "host": "Hf₀.₅Zr₀.₅O₂ in hafnia's polar orthorhombic form, with Hf and Zr in alternate (001) planes", "formula": "HfZrO4", "defect": "Y on a site of Hf next to a vacancy of O", "symbol": "Y_Hf–v_O", "charge": 0, "spin_S": "1/2", "lies_on": "site 2 of O's 4 kinds (2 Hf and 1 Zr at a mean 2.11 Å in the crystal)", "method": "Every coupling is calculated by DFT, and not measured, in the plane-wave PAW program VASP 6.6.1 (a patched build), with the tensors as in Szász, Hornos, Marsman and Gali (Phys. Rev. B 88, 075202). Each is under its method's name: the screened hybrid HSE06; DD-PBE0, an unscreened hybrid with a share of 1/ε∞ = 0.205 of exact exchange (with ε∞ from r²SCAN in our DFT code); the meta-GGA r²SCAN; or the GGA PBEsol. With less exact exchange a trapped carrier tends to spread further. The cell has 144 sites, on r²SCAN's lattice from our DFT code, with the Γ point alone, a cutoff of 400 eV and the PAW files Hf_sv, O, Y_sv and Zr_sv_GW. The starting structure and the spin came from an earlier search over sites, shapes and spins, in r²SCAN and HSE06 in our DFT code. HSE06 relaxed it at that spin, aiming at forces under 0.05 eV/Å. Each method was then made self-consistent at that one structure and spin, from HSE06's orbitals. The contact term includes VASP's perturbative term for the core's polarisation at O, which VASP finds with a GGA's potential in every method. It leaves out the frozen core's polarisation at Hf, Y and Zr. No quadrupole coupling is given for Hf, as the field gradient there depends too much on the PAW file or on spin–orbit coupling. The calculation is scalar-relativistic, with no spin–orbit coupling, and so has no g shift and no orbital term. It has no vibrations either. Nuclear spins, moments and abundances are from EasySpin's table, after Stone (IAEA INDC(NDS)-0658 and 0650).", "lab_check": "For nuclei other than transition-metal guests' own, the method passed its check against 73 measured couplings of 45 centres: HSE06's median error in a coupling's size was 7%, with 65 within 30%. DD-PBE0's was 7%, r²SCAN's 10% and PBEsol's 19%. HSE06's median error in 16 measured quadrupole couplings' sizes was 8%, and 58 of 71 centres had the point group of their source's model. Signs weren't checked, and many of the measured values were read from abstracts or from others' tables. Another 8 measured centres have no finished calculation.", "known_error": "In tests in HSE06 on a few centres, the largest coupling of the atom with the most spin changed by up to 7% in a cell twice as large (5 centres, in SiC, AlN, Si₃N₄ and HfO₂), by up to 3% with a higher cutoff and finer grids (9 centres), and by under 1% when relaxed further (10). In the first two of those tests, weaker couplings changed by up to 11% and 6%. All of those were at the Γ point. For five more centres in smaller cells of InGaZnO₄, In₂O₃ and ZnO, three of them at a mean-value point, the higher cutoff and finer grids changed none by over 4%. In narrower gaps the spin reaches further, and the errors are larger: for Se⁺ in Si, in PBEsol, 512 sites on a mesh changed the nearest Si's coupling by about 20%, and a weaker one by over a factor of two. Each PAW file was tested on a few small radicals or free ions, against all-electron X2C in PySCF in the same functional, with the coupling's operator by our own code. Each isotope below has VASP's error in a for the worst test with s-like spin, and for the worst with pure p or d spin, whose a comes from polarisation alone, where there was such a test. Those errors are percentages of the all-electron HSE06 value, and a positive one lies on the side away from zero. With p or d spin, much of r²SCAN's and PBEsol's difference from HSE06 in a is this error in the core's treatment, so b and the atoms' spins compare the functionals more fairly. The field gradients weren't tested in that way. Quadrupole couplings of B, Zn, Ga, Ge and In may be somewhat off. Searching 61 defects again, with three times the random moves, found a lower state at 7 of their 183 stable charges (4%).", "definitions": "Couplings are for H = S·A·I, with the state's whole spin S, and include the sign of the isotope's magnetic moment. The isotropic part a is the contact term. The axial part b is half of the dipolar principal value of largest size, so an axial tensor has a + 2b along its axis and a − b across it. At g = 2, 28.0 MHz splits a line by 1 mT. Vzz is the electric field gradient's principal value of largest size, and η is |Vxx − Vyy|/|Vzz|. In the methods other than HSE06, b and Vzz are from the principal values whose axes lie nearest to HSE06's. An atom's spin is the net spin, in electrons, of all the space that is nearer to it than to any other atom, so a vacancy's is shared among its neighbours. The parts by angular momentum are those within its PAW sphere, which misses much of a diffuse orbital and can take in some of a neighbour's. Places are in Å from the defect's middle. They and the axes are in the Cartesian frame of the primitive cell below. A small v is a vacancy.", "notes": ["A small a of Zr is rough, and wasn't used in finding the point group. The couplings were calculated with VASP's fine grid doubled. "], "structure_in_HSE06": {"in_words": "One Y lies on a 7-fold site of Hf, with 7 O at 2.21 to 3.02 Å. A 3-fold site of O is empty, 2.00 Å from the Y.", "atoms_as_element_x_y_z_spin": ["Y 0.42 -0.83 0.37 0.19", "O -0.98 -1.94 1.67 0.00", "O 2.20 0.25 -0.47 0.03", "O 1.05 0.19 2.27 0.01", "Hf -2.26 1.90 0.38 0.15", "Zr 0.17 1.88 -2.28 0.27", "O 1.58 -2.28 -0.96 0.00", "O 1.74 -2.24 1.64 0.01", "O -1.17 -1.89 -0.95 0.02", "O -1.13 3.07 -0.93 0.07", "O -1.55 0.76 2.00 0.04", "O -2.98 0.18 -0.39 0.04", "O -1.61 0.85 -2.92 0.04", "O 1.48 2.85 -0.93 0.03"]}, "spin_on_all_atoms_by_element": {"HSE06": {"Hf": 0.15, "O": 0.34, "Y": 0.19, "Zr": 0.31}, "DD-PBE0": {"Hf": 0.15, "O": 0.35, "Y": 0.19, "Zr": 0.3}, "r²SCAN": {"Hf": 0.15, "O": 0.34, "Y": 0.19, "Zr": 0.31}, "PBEsol": {"Hf": 0.16, "O": 0.35, "Y": 0.18, "Zr": 0.31}}, "isotopes": {"⁸⁹Y": {"I": "1/2", "γ/2π_MHz/T": -2.095, "natural_abundance_percent": 100.0, "tests_on_radicals": {"with pure d spin": "none", "with s-like spin": {"all_electron_a_in_HSE06_MHz": -782, "VASP's_error_percent": {"HSE06": 3, "r²SCAN": 4, "PBEsol": 3}}, "VASP's_error_in_b_in_HSE06_percent": 8}}, "⁹¹Zr": {"I": "5/2", "γ/2π_MHz/T": -3.975, "Q_barn": -0.176, "natural_abundance_percent": 11.22, "tests_on_radicals": {"with pure d spin": {"all_electron_a_in_HSE06_MHz": 241, "VASP's_error_percent": {"HSE06": 16, "r²SCAN": 58}}, "with s-like spin": {"all_electron_a_in_HSE06_MHz": -255, "VASP's_error_percent": {"HSE06": -12, "r²SCAN": -9, "PBEsol": -10}}, "VASP's_error_in_b_in_HSE06_percent": 0}}, "¹⁷⁷Hf": {"I": "7/2", "γ/2π_MHz/T": 1.728, "Q_barn": 3.37, "natural_abundance_percent": 18.6, "tests_on_radicals": {"with pure d spin": "none", "with s-like spin": {"all_electron_a_in_HSE06_MHz": 511, "VASP's_error_percent": {"HSE06": 10, "r²SCAN": 10, "PBEsol": 12}}, "VASP's_error_in_b_in_HSE06_percent": -7}}, "¹⁷O": {"I": "5/2", "γ/2π_MHz/T": -5.774, "Q_barn": -0.0256, "natural_abundance_percent": 0.038, "tests_on_radicals": {"with s-like spin": {"all_electron_a_in_HSE06_MHz": -275, "VASP's_error_percent": {"HSE06": 3, "r²SCAN": 15, "PBEsol": 6}}, "with pure p spin": {"all_electron_a_in_HSE06_MHz": -58.8, "VASP's_error_percent": {"HSE06": 5, "r²SCAN": 69, "PBEsol": 19}}, "VASP's_error_in_b_in_HSE06_percent": 2}}}, "about_the_shells": "No symmetry was imposed on the runs. The approximate point group has those of the crystal's operations that keep the nearby atoms within 0.07 Å (0.2 Å in a flexible network, if its bonds match), and the main spins and their couplings within 15%, in HSE06 or on a mesh if one was run. Spins and tensors are averaged over it, since the supercell and its k-point often have less symmetry than the defect. Where they split like nuclei by more than that, the group found is too low. A shell is the nuclei of one element that lie about as far from the defect's middle and whose principal values match within about 5% of the largest, by symmetry or by chance. Its values are their mean, and its place, neighbours and axis are those of one of them. Only the defect's own atoms, those with the most spin and the most strongly coupled are given, and none that lies nearly as close to the defect's image in the next cell. The values are for one frozen structure, whose spin can be gathered on fewer atoms than ESR finds. A real centre that hops or tunnels between like distortions shows their average, and one on another of the host's sites may differ.", "approximate_point_group": "C1", "shells": [{"nucleus": "⁸⁹Y", "count": 1, "role": "the defect's own", "place_Å": "0.42 -0.83 0.37", "from_the_nearest_atom_with_the_most_spin_Å": 3.8, "neighbours": "7 O at 2.21 to 3.02 Å", "spin_on_each_atom": {"HSE06": 0.193, "DD-PBE0": 0.192, "r²SCAN": 0.19, "PBEsol": 0.184}, "spin_in_its_sphere_in_HSE06": {"s": 0.014, "p": 0.041, "d": 0.055, "f": 0.003}, "isotropic_a_MHz": {"HSE06": -67.4, "DD-PBE0": -67.5, "r²SCAN": -71.1, "PBEsol": -67.0}, "axial_b_MHz": {"HSE06": -5.89, "DD-PBE0": -5.92, "r²SCAN": -6.57, "PBEsol": -5.64}, "principal_values_in_HSE06_MHz": [-79.2, -61.8, -61.3], "axis_of_b_in_HSE06": "-0.46 0.79 -0.40"}, {"nucleus": "⁹¹Zr", "count": 1, "role": "the one with the most spin in HSE06", "place_Å": "0.17 1.88 -2.28", "neighbours": "6 O at 2.03 to 2.22 Å", "spin_on_each_atom": {"HSE06": 0.274, "DD-PBE0": 0.271, "r²SCAN": 0.273, "PBEsol": 0.257}, "spin_in_its_sphere_in_HSE06": {"s": 0.027, "p": 0.006, "d": 0.105, "f": 0.001}, "isotropic_a_MHz": {"HSE06": -81.0, "DD-PBE0": -81.0, "r²SCAN": -80.7, "PBEsol": -86.0}, "axial_b_MHz": {"HSE06": -12.9, "DD-PBE0": -12.9, "r²SCAN": -12.3, "PBEsol": -12.7}, "principal_values_in_HSE06_MHz": [-107, -70.4, -65.8], "axis_of_b_in_HSE06": "-0.13 -0.66 0.74", "quadrupole_coupling_eQVzz/h_MHz": {"HSE06": -55.5, "DD-PBE0": -55.5, "r²SCAN": -55.6, "PBEsol": -55.0}, "η_in_HSE06": 0.22}, {"nucleus": "¹⁷⁷Hf", "count": 1, "place_Å": "-2.26 1.90 0.38", "from_the_nearest_atom_with_the_most_spin_Å": 3.6, "neighbours": "6 O at 2.02 to 2.22 Å", "spin_on_each_atom": {"HSE06": 0.145, "DD-PBE0": 0.144, "r²SCAN": 0.144, "PBEsol": 0.141}, "spin_in_its_sphere_in_HSE06": {"s": 0.002, "p": 0.005, "d": 0.05}, "isotropic_a_MHz": {"HSE06": 54.1, "DD-PBE0": 54.2, "r²SCAN": 54.3, "PBEsol": 57.6}, "axial_b_MHz": {"HSE06": 7.9, "DD-PBE0": 8.0, "r²SCAN": 7.74, "PBEsol": 8.09}, "principal_values_in_HSE06_MHz": [69.9, 47.3, 45.1], "axis_of_b_in_HSE06": "0.76 -0.54 -0.36"}, {"nucleus": "¹⁷O", "count": 1, "place_Å": "-1.13 3.07 -0.93", "from_the_nearest_atom_with_the_most_spin_Å": 2.22, "neighbours": "2 Hf at 2.08 to 2.34 Å and 2 Zr at 2.17 to 2.22 Å", "spin_on_each_atom": {"HSE06": 0.072, "DD-PBE0": 0.071, "r²SCAN": 0.07, "PBEsol": 0.067}, "spin_in_its_sphere_in_HSE06": {"s": 0.001, "p": 0.017}, "isotropic_a_MHz": {"HSE06": -13.1, "DD-PBE0": -12.8, "r²SCAN": -15.7, "PBEsol": -10.3}, "core's_part_of_a_in_HSE06_MHz": 2.84, "axial_b_MHz": {"HSE06": -4.43, "DD-PBE0": -4.43, "r²SCAN": -4.76, "PBEsol": -4.02}, "principal_values_in_HSE06_MHz": [-21.9, -8.72, -8.56], "axis_of_b_in_HSE06": "-0.46 0.80 -0.38", "quadrupole_coupling_eQVzz/h_MHz": {"HSE06": 0.95, "DD-PBE0": 0.95, "r²SCAN": 1.0, "PBEsol": 0.94}, "η_in_HSE06": 0.99}, {"nucleus": "¹⁷O", "count": 1, "place_Å": "-1.55 0.76 2.00", "from_the_nearest_atom_with_the_most_spin_Å": 4.75, "neighbours": "2 Zr at 2.08 to 2.19 Å, 1 Hf at 2.10 Å and 1 Y at 3.02 Å", "spin_on_each_atom": {"HSE06": 0.039, "DD-PBE0": 0.039, "r²SCAN": 0.039, "PBEsol": 0.039}, "spin_in_its_sphere_in_HSE06": {"s": 0.001, "p": 0.013}, "isotropic_a_MHz": {"HSE06": -9.64, "DD-PBE0": -9.52, "r²SCAN": -11.4, "PBEsol": -8.35}, "core's_part_of_a_in_HSE06_MHz": 2.13, "axial_b_MHz": {"HSE06": -2.94, "DD-PBE0": -2.97, "r²SCAN": -3.25, "PBEsol": -2.68}, "principal_values_in_HSE06_MHz": [-15.5, -6.76, -6.64], "axis_of_b_in_HSE06": "0.70 -0.16 -0.69", "quadrupole_coupling_eQVzz/h_MHz": {"HSE06": -1.28, "DD-PBE0": -1.28, "r²SCAN": -1.32, "PBEsol": -1.22}, "η_in_HSE06": 0.85}, {"nucleus": "⁹¹Zr", "count": 1, "place_Å": "-2.50 4.21 -2.18", "from_the_nearest_atom_with_the_most_spin_Å": 3.54, "neighbours": "7 O at 2.04 to 2.28 Å", "spin_on_each_atom": {"HSE06": 0.006, "DD-PBE0": 0.006, "r²SCAN": 0.007, "PBEsol": 0.008}, "spin_in_its_sphere_in_HSE06": {"s": 0.002, "d": 0.004}, "isotropic_a_MHz": {"HSE06": -12.9, "DD-PBE0": -12.6, "r²SCAN": -11.4, "PBEsol": -13.5}, "axial_b_MHz": {"HSE06": -0.61, "DD-PBE0": -0.61, "r²SCAN": -0.61, "PBEsol": -0.62}, "principal_values_in_HSE06_MHz": [-14.1, -12.6, -11.8], "axis_of_b_in_HSE06": "0.82 -0.45 0.34", "quadrupole_coupling_eQVzz/h_MHz": {"HSE06": 22.5, "DD-PBE0": 22.4, "r²SCAN": 22.3, "PBEsol": 22.3}, "η_in_HSE06": 0.29}, {"nucleus": "¹⁷O", "count": 1, "place_Å": "-2.98 0.18 -0.39", "from_the_nearest_atom_with_the_most_spin_Å": 4.05, "neighbours": "2 Hf at 2.02 to 2.21 Å and 1 Zr at 2.15 Å", "spin_on_each_atom": {"HSE06": 0.039, "DD-PBE0": 0.039, "r²SCAN": 0.038, "PBEsol": 0.036}, "spin_in_its_sphere_in_HSE06": {"s": 0.001, "p": 0.009}, "isotropic_a_MHz": {"HSE06": -8.38, "DD-PBE0": -8.21, "r²SCAN": -9.62, "PBEsol": -6.74}, "core's_part_of_a_in_HSE06_MHz": 1.46, "axial_b_MHz": {"HSE06": -2.21, "DD-PBE0": -2.21, "r²SCAN": -2.53, "PBEsol": -1.86}, "principal_values_in_HSE06_MHz": [-12.8, -6.27, -6.07], "axis_of_b_in_HSE06": "0.97 -0.10 -0.24", "quadrupole_coupling_eQVzz/h_MHz": {"HSE06": 1.68, "DD-PBE0": 1.64, "r²SCAN": 1.54, "PBEsol": 1.45}, "η_in_HSE06": 0.48}, {"nucleus": "¹⁷O", "count": 1, "place_Å": "2.20 0.25 -0.47", "from_the_nearest_atom_with_the_most_spin_Å": 3.17, "neighbours": "1 Hf at 2.00 Å, 1 Zr at 2.12 Å and 1 Y at 2.24 Å", "spin_on_each_atom": {"HSE06": 0.031, "DD-PBE0": 0.031, "r²SCAN": 0.03, "PBEsol": 0.029}, "spin_in_its_sphere_in_HSE06": {"s": 0.001, "p": 0.008}, "isotropic_a_MHz": {"HSE06": -8.13, "DD-PBE0": -7.97, "r²SCAN": -9.03, "PBEsol": -6.71}, "core's_part_of_a_in_HSE06_MHz": 1.35, "axial_b_MHz": {"HSE06": -2.01, "DD-PBE0": -2.01, "r²SCAN": -2.3, "PBEsol": -1.73}, "principal_values_in_HSE06_MHz": [-12.1, -6.22, -6.03], "axis_of_b_in_HSE06": "0.85 -0.47 0.23", "quadrupole_coupling_eQVzz/h_MHz": {"HSE06": -1.25, "DD-PBE0": -1.23, "r²SCAN": -1.19, "PBEsol": -1.09}, "η_in_HSE06": 0.1}], "agreement_between_methods": {"about": "Each is against HSE06. The overlap is 1 − Σ|s − s′|/Σ(|s| + |s′|) over all atoms, and is 1 where their spins are the same. The counts and the mean are over the shells above that have a principal value of 5 MHz or more in HSE06, and the mean is of the changes' sizes, in the principal value whose axis lies nearest to that of HSE06's largest. DD-PBE0 has nearly HSE06's share of exact exchange in this host, so their agreement is little test.", "DD-PBE0": {"overlap_of_the_atoms'_spins": 0.99, "shells_with_the_same_sign_of_a": "8 of 8", "same_strongest_shell": true, "mean_change_in_the_largest_principal_value_percent": 1}, "r²SCAN": {"overlap_of_the_atoms'_spins": 0.99, "shells_with_the_same_sign_of_a": "8 of 8", "same_strongest_shell": true, "mean_change_in_the_largest_principal_value_percent": 9}, "PBEsol": {"overlap_of_the_atoms'_spins": 0.96, "shells_with_the_same_sign_of_a": "8 of 8", "same_strongest_shell": true, "mean_change_in_the_largest_principal_value_percent": 10}}, "host_crystal": {"space_group": "Pc", "primitive_cell_Å": ["0.0000 5.0511 0.0000", "-0.0077 0.0000 5.0781", "5.2654 0.0000 -0.0080"], "supercell_matrix": [[-2, 1, -1], [1, -2, -1], [-1, -2, 1]], "nearest_image_Å": 12.5}, "run_times": ["a rough start in PBEsol or PBEsol+U, an HSE06 relaxation, and the couplings in HSE06 and then in the three other methods, in VASP (143 atoms): 14,843 s on 16 vCPUs (AMD EPYC)."]}